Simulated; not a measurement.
{"formula": "Y3Ni4Zn2", "space_group": "Amm2", "property": "Bader charges", "method": {"name": "r²SCAN, with Bader's analysis of the density", "program": "our DFT code", "known_error": "In our tests on over 100 crystals, our DFT code's and VASP's mean charges of an element differed by 0.01 e in the median, and by about 0.3 e at most, in perchlorates, where our DFT code's match a calculation with all the electrons."}, "notes": ["Sites are numbered by element in the order of the structure's list, and are given only where an element's atoms differ by 0.05 e or more.", "A Bader charge is not an oxidation state: in a salt it's usually smaller, and in an alloy it also counts how the atoms share the space.", "Our own script averages the atoms' charges, and gives any maximum of the density on a bond between two like atoms of a non-metal or metalloid to those atoms.", "Electrons between the atoms, as in an electride, count as an atom's unless the density has a maximum there."], "structure": {"cell": {"a": 3.755, "b": 11.903, "c": 6.885}, "sites": [["Y", "2a", 0, 0, 0], ["Y", "4d", 0, 0.1997, 0.3741], ["Ni", "2a", 0, 0, 0.5814], ["Ni", "2b", 0.5, 0, 0.3557], ["Ni", "4e", 0.5, 0.1656, 0.077], ["Zn", "4e", 0.5, 0.119, 0.6986]], "relaxed_in": "r²SCAN", "starting_structure": "a calculated one, made by putting other elements into a structure from the Materials Project or the Crystallography Open Database and relaxing it with the learned potential PET-OMat"}, "values": {"mean_charges_e": {"Y": 1.57, "Ni": -1.0, "Zn": -0.35}, "charges_of_unlike_sites_e": {"Ni1": -0.77, "Ni2": -0.7, "Ni3": -1.27}, "mean_basin_volumes_Å3": {"Y": 15.2, "Ni": 18.4, "Zn": 17.2}}, "ground_state": {"method": "r²SCAN", "program": "our DFT code", "energy_above_hull_meV_per_atom": 54, "magnetic_order": "none"}, "repeats": [{"of": "Bader's analysis", "report": ["The program critic2 divided VASP's r²SCAN density of our DFT code's structure among the atoms by Bader's method.", "Bader charges, in e, as each element's mean: Y +1.56, Ni −1.00 and Zn −0.34.", "Where an element's atoms differ, their charges by site are: Ni1 −0.77, Ni2 −0.70 and Ni3 −1.27."]}], "notes_on_the_results": {"notes": ["The remaining notes are on the crystal's structure and ground state.", "Another structure of this formula, one from Alexandria in space group C2/m, lies 39 meV per atom below the crystal."]}, "run_times": {"this_property": ["Our DFT code, r²SCAN single point with Bader charges (9 atoms, 540 k-points): 91 s on 4 vCPUs (Intel Xeon)."]}}